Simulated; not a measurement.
{"formula": "Cs2Co3ScF12", "space_group": "P-1", "property": "electric field gradients and quadrupole couplings", "method": {"name": "r²SCAN+U (U = 2.3 eV on Co)", "program": "dft", "known_error": "In our tests on 74 crystals, none a known magnet or with a U, 83 quadrupole couplings lay typically 10% from the measured ones, but small ones can be far off, and in four salts with nearly degenerate d orbitals Fe's Mössbauer splittings were mostly 1.6 to 3 times too large."}, "notes": ["The gradients are for atoms at rest. Vzz is the tensor's principal value of largest size. A coupling is the size of eQVzz/h, for the isotope's tabulated quadrupole moment Q (Stone, IAEA, INDC(NDS)-0833, 2021). A site's number counts its element's sites in the structure's order.", "The gradients are those of the magnetic state, whose order, uneven filling of the orbitals or slight distortion can give a site a gradient or an asymmetry that the structure's symmetry forbids. Where it makes a site's atoms differ, the largest is given. An NQR line leaves out the hyperfine field of that order, which would split it.", "The remaining notes are on the crystal's structure and ground state.", "In our tests on five chlorides and bromides, the gap in r²SCAN with a U was up to 1.5 eV too narrow. We have tested no fluoride, whose gap may be several eV too narrow.", "r²SCAN+U can choose the wrong magnetic order, or give one to a crystal that really has none.", "With a U, an order of the d orbitals can distort a crystal far more than it really does."], "caution": "Some of these results are doubtful; see the notes after them.", "values": {"sites": {"Cs": {"Vzz_1e21_V_per_m2": 1.01, "asymmetry": 0.51, "isotope": "133Cs", "quadrupole_coupling_size_MHz": 0.084, "highest_NQR_line_MHz": 0.017}, "Co1": {"Vzz_1e21_V_per_m2": -8.33, "asymmetry": 0.99, "isotope": "59Co", "quadrupole_coupling_size_MHz": 84.6, "highest_NQR_line_MHz": 16.2}, "Co2": {"Vzz_1e21_V_per_m2": 8.77, "asymmetry": 0.4, "isotope": "59Co", "quadrupole_coupling_size_MHz": 89.1, "highest_NQR_line_MHz": 18.8}, "Co3": {"Vzz_1e21_V_per_m2": 19.3, "asymmetry": 0.47, "isotope": "59Co", "quadrupole_coupling_size_MHz": 196, "highest_NQR_line_MHz": 41.0}, "Sc": {"Vzz_1e21_V_per_m2": 1.92, "asymmetry": 0.45, "Vzz_axis": "at 81° to its shortest bond (to F)", "isotope": "45Sc", "quadrupole_coupling_size_MHz": 10.2, "highest_NQR_line_MHz": 2.15}, "F1": {"Vzz_1e21_V_per_m2": 4.87, "asymmetry": 0.47}, "F2": {"Vzz_1e21_V_per_m2": 4.93, "asymmetry": 0.47}, "F3": {"Vzz_1e21_V_per_m2": 7.61, "asymmetry": 0.47}, "F4": {"Vzz_1e21_V_per_m2": 7.22, "asymmetry": 0.16}, "F5": {"Vzz_1e21_V_per_m2": 8.72, "asymmetry": 0.3}, "F6": {"Vzz_1e21_V_per_m2": 9.73, "asymmetry": 0.31}}}, "structure": {"cell": {"a": 7.336, "b": 7.36, "c": 7.458, "alpha": 60.96, "beta": 61.01, "gamma": 60.45}, "sites": [["Cs", "2i", 0.3805, 0.3838, 0.3516], ["Co", "1a", 0, 0, 0], ["Co", "1c", 0, 0.5, 0], ["Co", "1d", 0.5, 0, 0], ["Sc", "1b", 0, 0, 0.5], ["F", "2i", 0.0733, 0.6794, 0.6762], ["F", "2i", 0.0836, 0.0669, 0.6748], ["F", "2i", 0.0871, 0.6808, 0.0567], ["F", "2i", 0.3217, 0.9296, 0.3089], ["F", "2i", 0.327, 0.3081, 0.9404], ["F", "2i", 0.3267, 0.9389, 0.9323]], "relaxed_in": "r²SCAN+U (U = 2.3 eV on Co)", "starting_structure": "a calculated one from the Alexandria database"}, "ground_state": {"method": "r²SCAN+U", "program": "dft", "energy_above_hull_meV_per_atom": 0, "magnetic_order": "ferrimagnetic", "kind_of_order_is_decided_in_this_method": false}, "notes_on_the_results": {"notes": ["Where the asymmetry is near 1, Vzz's sign and axis say little.", "The remaining notes are on the crystal's structure and ground state.", "The crystal's relaxation began in space group R-3m with 18 atoms in the primitive cell, and didn't keep that symmetry.", "The magnetic order is undecided, since the runs disagree on how the lowest states rank.", "Against the structure on which the magnetic orders were first compared, the lowest one's relaxation shifts atoms by up to 0.12 Å.", "The electrons with a U may settle in several states, and this is the lowest that a search found in this cell."]}, "run_times": {"this_property": ["r²SCAN+U single point with electric field gradients (18 atoms, 392 k-points, spin-polarised): 4.7 min on 16 vCPUs (Intel Xeon)."]}}